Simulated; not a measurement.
{"step": "Ta(N(CH3)2)2(NH)* → Ta(HN(CH3)2)(N(CH3)2)N*", "face": "ε-TaN(10-11)", "about": "Part of a network of reactions for the thermal atomic layer deposition of TaN on itself. The slab was cut from the crystal at rev-vdW-DF2's lattice (a = 5.210, c = 2.913 Å), and is 9.2 Å thick, with its lowest 58% of atoms held and N outermost. In rev-vdW-DF2 it had the lowest surface energy of 12 endings with the film's own formula, of 4 low-index faces that aren't polar, each in its smallest cell. In rev-vdW-DF2's tests of this slab with Cl, CO and an adatom, a finer k-mesh than the energies' moved an energy of adsorption by up to 0.02 eV (0.7%), a wider cell (where the site was the same) by 0.006 eV (0.3%), and more held layers by 0.03 eV (1.1%), where the percentages are of those energies' mean size. Vibrations are taken on a rigid slab, so by the reduced mass the stretch of a bond to one of its N, other than H's, can be a quarter or more too low. The film is taken to be this form of the crystal, though it may grow in another, or be amorphous.", "method": "Plane-wave PAW DFT in our DFT code. rev-vdW-DF2 made the structures and vibrations, from starts that learned potentials proposed, and r²SCAN+rVV10, optB88-vdW and RPBE are single points on those structures. optB88-vdW is close kin to rev-vdW-DF2, so their agreement shows little, and RPBE has no dispersion, so it binds large fragments too weakly. A star marks what is adsorbed. Each fragment is alone in its cell on a clean face, where a film that grows is crowded and rough. Energies are electronic, with no zero-point energy unless they say so. The slab is Ta48N48, with its lowest 56 atoms held, in a cell of 1.12 nm² by 27.5 Å, with a dipole correction. Its k-mesh is 2×2 shifted for structures and 3×3 shifted for energies, which are extrapolated from a Gaussian smearing of 0.2 eV. Each energy had a search for lower electronic states. rev-vdW-DF2's also tested for a magnet, and the other methods have spin only where it found one. Wavenumbers are with the slab held still, so by the reduced mass the stretch of a bond to one of its atoms is too low, by up to about half where that atom is much the lighter. Reactants and products are each at their lowest found, and apart, from runs that aren't among those timed here. Atoms count as bonded within 1.22 times the sum of their covalent radii plus 0.1 Å, and hollows of different stacking aren't told apart.", "search": "The learned potential PET-MAD began 18 scans and 40 guesses with the bonds half made, and refined the lowest, which it also tried at 24 other places. Another learned potential climbed from 32 copies of the lowest tops. DFT tried 1 of the lowest paths, and a lower one may exist. Moves between sites and conformers are taken to be faster than the step. One calculator jumped between all these structures, which is the likely cause of any warning on its trajectory's energy.", "known_errors": ["Against 15 barriers of small molecules on Ru, Rh, Ir and NiAl, derived from measurements (three are those of functionals that match molecular beams, one of them RPBE), the mean absolute error was 0.41 eV (46% of the mean size) in rev-vdW-DF2, 0.50 (55%) in r²SCAN+rVV10, 0.35 (39%) in optB88-vdW and 0.16 (18%) in RPBE. On average rev-vdW-DF2 put the 7 from the gas 0.56 eV (77%) too low, the 5 splittings on the surface 0.29 eV (31%) too low and the 3 recombinations 0.28 eV (22%) too high. In rev-vdW-DF2, 29 differences between them of over 0.2 eV (0.87 on average) were 58% off, and 86% had the right sign. So rev-vdW-DF2 missed our pass mark (0.2 eV and 25%, with differences under 50% off and 85% right in sign). RPBE met it. Trends between faces are barely tested. No measured case had a halogen, a precursor or a large ligand, or was on Mo or a silicide.", "In all 26 whole reactions that were checked against tabulated enthalpies (of metal halides, carbonyls and RuO₄), all four methods put the way from the gaseous precursor to the film too far uphill, by a mean 1.6 to 1.9 eV a molecule (47% to 57% of the mean size). Their spread doesn't show this error, and how it's shared among the steps is unknown.", "A random 162 steps were searched again on PET-MAD alone, about three times as hard and from another seed. In rev-vdW-DF2 its top was over 0.1 eV lower (about 14% of a typical barrier) in 24, and that much higher in 11. Only 10 of the lower ones were converged saddles that lead to the products, and those were at most 0.5 eV lower.", "As a test of the program alone, VASP made r²SCAN+rVV10 single points on the same structures for 1099 steps of smaller fragments without spin. Its barriers differed from our DFT code's by a mean 0.004 eV (0.6% of their mean size), and by at most 0.03."], "outcome": "The top is a saddle that was converged on DFT's forces, with a negative curvature along its mode. DFT relaxations from its two sides gave the structures before and after it. Those could stop at 0.05 eV/Å, so either may be a shelf and no true minimum.", "top_above_the_reactants_eV": {"rev-vdW-DF2": 1.54, "r²SCAN+rVV10": 1.73, "optB88-vdW": 1.66, "RPBE": 1.53, "range": "0.20 eV, 12% of their mean size (0.19 eV without RPBE)"}, "reaction_energy_eV": {"rev-vdW-DF2": 0.51, "r²SCAN+rVV10": 0.56, "optB88-vdW": 0.52, "RPBE": 0.63, "range": "0.12 eV, 22% of their mean size (0.05 eV without RPBE)", "signs": "agree"}, "rates": {"about": "By transition-state theory, at kT/h over the highest in free energy of the top and the two sides, with no tunnelling, diffusion or count of equivalent paths. Where two fragments meet, a constant is per site, and is to be multiplied by both coverages. The adsorbate's atoms vibrate harmonically on a rigid slab, with imaginary modes and those under 50 cm⁻¹ raised to that, which understates the entropy of what is loosely bound.", "°C": [200, 300, 400], "forward": {"rev-vdW-DF2_zero_point_change_to_the_top_eV": -0.11, "rev-vdW-DF2_prefactor_over_the_top_at_300_°C_per_s": "7.7e+12", "log10_rate_constant_per_s": {"rev-vdW-DF2": [-2.4, 0.3, 2.2], "r²SCAN+rVV10": [-4.5, -1.4, 0.8], "optB88-vdW": [-3.7, -0.7, 1.3], "RPBE": [-2.4, 0.3, 2.2], "range": [2.1, 1.7, 1.4], "range_without_RPBE": [2.1, 1.7, 1.4]}}, "backward": {"rev-vdW-DF2_zero_point_change_to_the_top_eV": -0.2, "rev-vdW-DF2_prefactor_over_the_top_at_300_°C_per_s": "2.1e+13", "log10_rate_constant_per_s": {"rev-vdW-DF2": [4.4, 6.0, 7.2], "r²SCAN+rVV10": [2.8, 4.7, 6.1], "optB88-vdW": [3.2, 5.0, 6.3], "RPBE": [5.7, 7.1, 8.1], "range": [2.9, 2.4, 2.0], "range_without_RPBE": [1.6, 1.3, 1.1]}}}, "in_rev-vdW-DF2": {"apart": {"Ta(N(CH3)2)2(NH)*": "Ta to 1 N and 4 Ta; N to 1 Ta; N to 2 Ta", "Ta(HN(CH3)2)(N(CH3)2)N*": "Ta to 1 N and 4 Ta; N to 1 Ta; N to 2 Ta"}, "along_the_path": {"before": {"eV_against_the_top_on_the_structures_mesh": -1.11, "parting_N20–H21_Å": 1.04, "forming_N6–H21_Å": 2.94, "bonded": "Ta to 2 N and 4 Ta; N to 1 Ta; N to 2 Ta"}, "top": {"eV_against_the_top_on_the_structures_mesh": 0.0, "parting_N20–H21_Å": 1.29, "forming_N6–H21_Å": 1.37, "bonded": "Ta to 2 N and 4 Ta; N to 1 Ta; N to 2 Ta"}, "after": {"eV_against_the_top_on_the_structures_mesh": -0.71, "parting_N20–H21_Å": 2.78, "forming_N6–H21_Å": 1.03, "bonded": "Ta to 2 N and 4 Ta; N to 1 Ta; N to 2 Ta"}}, "at_the_top": {"bonds_to_the_slab_Å": {"Ta1–N(s)": [1.99, 2.11], "Ta1–Ta(s)": [2.74, 3.08, 3.21, 3.41], "N15–Ta(s)": [2.25], "N20–Ta(s)": [2.08, 2.14]}, "own_bonds_Å": {"Ta1–N6": 2.18, "C2–N6": 1.46, "N6–C7": 1.46, "Ta1–N15": 2.18, "C11–N15": 1.48, "N15–C16": 1.48, "Ta1–N20": 2.13, "Ta1–H21": 2.13, "N20–H21": 1.29}, "bader_charge_e": -0.18, "bader_charges_e": {"Ta1": 1.99, "C2": 0.33, "N6": -1.15, "C7": 0.33, "C11": 0.28, "N15": -1.21, "C16": 0.28, "N20": -1.5}, "work_function_eV": {"clean": 4.28, "with_it": 3.21}, "d_band_centre_of_the_bonded_atoms_when_clean_eV": 0.92, "largest_move_of_a_slab_atom_Å": 0.19, "wavenumbers_cm-1": "1415i 53 73 83 85 96 130 145 153 174 188 203 226 236 247 254 259 274 288 321 429 476 488 537 667 887 921 1009 1037 1058 1067 1091 1113 1120 1123 1196 1224 1286 1375 1390 1402 1411 1416 1425 1428 1429 1439 1443 1447 1461 1540 2867 2880 2885 2890 2920 2923 2929 2954 2970 2987 2990 2994", "structure_Å": "Ta1 0.00 0.00 1.05; C2 -1.71 -0.79 3.62; H3 -1.03 -1.15 4.42; H4 -1.91 -1.64 2.94; H5 -2.66 -0.50 4.10; N6 -1.13 0.33 2.89; C7 -0.94 1.51 3.72; H8 -0.61 2.36 3.10; H9 -1.89 1.80 4.22; H10 -0.18 1.34 4.51; C11 2.54 -0.94 2.53; H12 2.24 -1.89 2.06; H13 3.64 -0.93 2.59; H14 2.13 -0.88 3.55; N15 2.06 0.20 1.71; C16 2.41 1.45 2.43; H17 2.02 1.43 3.46; H18 2.00 2.32 1.90; H19 3.51 1.57 2.46; N20 -1.72 1.16 0.57; H21 -1.83 0.79 1.80; Ta(s) -1.46 0.09 -1.27; Ta(s) 0.55 2.75 -0.89; Ta(s) 0.56 -2.52 -0.87; N(s) 0.61 0.69 -0.85; Ta(s) 2.70 0.06 -0.44; N(s) -0.95 -1.52 0.19; Ta(s) -2.59 2.72 -0.49"}}, "run_times": ["a search for a fragment's poses with the learned potential PET-MAD (117 atoms): 895 s on 16 vCPUs (AMD EPYC).", "a search for a step's saddles with the learned potential PET-MAD (117 atoms): 1,789 s on 16 vCPUs (AMD EPYC).", "rev-vdW-DF2 search for a saddle and its ends in our DFT code, with the learned potential PET-MAD choosing the steps (117 atoms): 1,160 s on 16 vCPUs (AMD EPYC).", "rev-vdW-DF2 relaxation of a slab in our DFT code (96 atoms): 72 s on 16 vCPUs (AMD EPYC).", "rev-vdW-DF2 single point on a slab in our DFT code, with a search for lower electronic states, 3 runs (96 to 117 atoms): 88 to 761 s each on 16 vCPUs (AMD EPYC, Intel Xeon).", "r²SCAN+rVV10 single point on a slab in our DFT code, with a search for lower electronic states, 2 runs (96 to 117 atoms): 280 to 422 s each on 16 vCPUs (AMD EPYC, Intel Xeon).", "optB88-vdW single point on a slab in our DFT code, with a search for lower electronic states, 2 runs (96 to 117 atoms): 127 to 154 s each on 16 vCPUs (AMD EPYC, Intel Xeon).", "RPBE single point on a slab in our DFT code, with a search for lower electronic states, 2 runs (96 to 117 atoms): 103 to 105 s each on 16 vCPUs (AMD EPYC, Intel Xeon).", "searches for saddles and their ends with a learned potential, and not DFT (117 atoms): 20 s on one shared H100.", "rev-vdW-DF2 force constants of an adsorbate by finite differences in our DFT code, 4 runs (117 atoms): 809 to 1,142 s each on 16 vCPUs (AMD EPYC, Intel Xeon)."]}